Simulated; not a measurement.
{"formula": "Ag4Cl3F", "space_group": "Pmmn", "property": "refractive index and optical absorption", "method": {"name": "r²SCAN by independent particles, moved to HSE06's gap, without excitons, local fields, phonons or spin–orbit coupling", "program": "dft", "known_error": "In our tests on 54 crystals with direct gaps over 1.2 eV, it missed the refractive index measured below the gap by 3% on average, while Abbe numbers were about a quarter too high, and absorption near the edge was often only half the measured."}, "notes": ["The onsets share the error of HSE06's gap. In our tests on 80 compounds of Cu or Ag, HSE06 missed the measured gap by 0.35 eV on average, and was usually too narrow.", "The remaining notes are on the crystal's structure and ground state.", "r²SCAN puts Cu's and Ag's filled d levels too high, so such a compound's gap is typically 1 to 2 eV too narrow, and can close."], "caution": "Some of these results are doubtful; see the notes after them.", "values": {"refractive_index_at_long_wavelengths": 2.0, "electronic_permittivity": 4.0, "refractive_index_at_589_nm": 2.07, "refractive_index_at_589_nm_by_polarisation": {"along a": 2.08, "along b": 2.04, "along c": 2.08}, "birefringence_at_long_wavelengths": 0.03, "birefringence_at_589_nm": 0.034, "abbe_number": null, "onset_of_direct_absorption_at_1_per_μm_eV": 3.42, "onset_above_band_gap_eV": 1.18, "onset_of_direct_absorption_at_10_per_μm_eV": 4.13, "direct_absorption_at_589_nm_per_μm": 0, "efficiency_of_an_ideal_solar_cell_0.5_μm_thick_by_direct_absorption_percent": 1.0}, "structure": {"origin_choice": 2, "cell": {"a": 5.435, "b": 8.235, "c": 7.533}, "sites": [["Ag", "2a", 0.25, 0.25, 0.3282], ["Ag", "2b", 0.25, 0.75, 0.041], ["Ag", "4e", 0.25, 0.4626, 0.6784], ["Cl", "2a", 0.25, 0.25, 0.937], ["Cl", "4e", 0.25, 0.5455, 0.3309], ["F", "2b", 0.25, 0.75, 0.7401]], "relaxed_in": "r²SCAN", "starting_structure": "a calculated one from the Alexandria database"}, "ground_state": {"method": "r²SCAN", "program": "dft", "energy_above_hull_meV_per_atom": 44, "magnetic_order": "none"}, "notes_on_the_results": {"notes": ["Every transition is moved up by 1.04 eV, which makes the least direct gap 3.02 eV, as in HSE06. The band gap in HSE06 is 2.24 eV, and without phonons nothing is absorbed between the two.", "The transition across r²SCAN's least direct gap, at Γ, is forbidden or nearly so: its Kane energy 2|p|²/m is under 0.01 eV. The first transition at that point whose mean Kane energy is 1 eV or more lies 2.16 eV higher.", "Direct absorption that is under 1 per μm, but can still matter in a thick piece, begins at the least direct gap of 3.02 eV.", "Some polarisation reaches 1 per μm at 3.38 eV, and at 3.75 eV all of them do, a spread of 0.37 eV. By axis, it is first reached at 3.75 eV along a, 3.48 eV along b and 3.38 eV along c.", "Up to 10 eV, the mean ε₂, smoothed by 0.1 eV, has peaks of 3.4 at 5.9 eV and 3.7 at 8.5 eV.", "The mean index rises by 0.0532 from 656 to 486 nm, for an Abbe number of 20.0, which doesn't count, since with phonons the crystal would absorb some of that light across its indirect gap.", "Sunlight (AM1.5G) offers 10.0 mA/cm² above the band gap of 2.24 eV, of which a film 500 nm thick on a mirror, with no reflection at its front, absorbs 0.6 by direct transitions. With only the radiative loss of a perfect absorber with that gap, a film's efficiency would be 1.0%. With so indirect a gap a real film also absorbs with a phonon's help, as silicon does, and could be far more efficient.", "The remaining notes are on the crystal's structure and ground state.", "The crystal's relaxation moved far from the starting structure."]}, "run_times": {"this_property": ["HSE06 single point with band energies (16 atoms, 54 k-points, bands at 4 k-points): 27 s on 16 vCPUs (AMD EPYC).", "r²SCAN single point with independent-particle optics (16 atoms, 48 k-points, 24-point k-mesh for the optics, 169 bands, k·p interpolation between the k-points): 2.0 min on 4 vCPUs (Intel Xeon).", "r²SCAN single point with independent-particle optics (16 atoms, 48 k-points, 1 k-point for the optics, 27 empty bands): 34 s on 4 vCPUs (Intel Xeon).", "Together these used 18 vCPU-minutes."]}}